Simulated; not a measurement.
{"formula": "Ba3Au2Zn2Sb4", "space_group": "P-3m1", "property": "Mössbauer parameters", "of": {"nucleus": "197Au"}, "method": {"name": "r²SCAN+rVV10", "program": "dft", "known_error": "Those of linear gold(I) were 11 to 38% too small, and those of square-planar gold(III) up to 1.9 mm/s off, most of all where the measured one is near zero."}, "notes": ["Spin–orbit coupling is left out, which can move the gradients at and beside Au and Sb. In our tests it moved some heavy elements' by next to nothing, and Bi's in Bi₂Se₃ by over half.", "The line was fitted to shifts from −1.47 to +2.45 mm/s, so one outside that range may be further off."], "caution": "The crystal's structure or ground state is in some doubt; see the notes after the results.", "values": {"sites": {"Au": {"isomer_shift_mm_per_s": null, "quadrupole_splitting_mm_per_s": 4.76, "Vzz_1e21_V_per_m2": 44.9, "asymmetry": 0, "Vzz_axis": "along c"}}}, "structure": {"cell": {"a": 4.702, "c": 17.201}, "sites": [["Ba", "1a", 0, 0, 0], ["Ba", "2c", 0, 0, 0.2748], ["Au", "2d", "1/3", "2/3", 0.1382], ["Zn", "2d", "1/3", "2/3", 0.5619], ["Sb", "2d", "1/3", "2/3", 0.4016], ["Sb", "2d", "1/3", "2/3", 0.8634]], "relaxed_in": "r²SCAN+rVV10", "starting_structure": "a calculated one, made by putting other elements into a structure from the Materials Project or the Crystallography Open Database and relaxing it with the learned potential PET-OMat"}, "ground_state": {"method": "r²SCAN+rVV10", "program": "dft", "energy_above_hull_meV_per_atom": 33, "magnetic_order": "none"}, "notes_on_the_results": {"notes": ["The parameters are for atoms at rest. Velocities are for the γ ray of 77.3 keV. The splitting has the sign of eQVzz, for the ground level's tabulated quadrupole moment Q of +547 mb (Stone, IAEA, INDC(NDS)-0833, 2021).", "At Au the isomer shift comes out as +3.21 mm/s.", "By Löwdin's projections in the DFT code, Au's d orbitals hold 9.69 electrons, and dxy + dx²−y² − (dxz + dyz)/2 − dz² is −0.04, with z along the axis of Vzz. These counts move charge from anions to cations, so they compare only between sites with like neighbours, and to about 0.03 electron. A positive imbalance makes Vzz more positive, but uneven p orbitals, which aren't counted, often outweigh it.", "The isomer shift is against a source in Pt, from the density at the nucleus by a straight line that is fitted to the measured shifts of 12 sites. It misses those by nearly a fifth of their range, so the shift isn't given as a value.", "The remaining notes are on the crystal's structure and ground state.", "The ground state's bands, in r²SCAN+rVV10, touch or overlap only slightly, and that functional can close a real gap."]}, "run_times": {"this_property": ["r²SCAN+rVV10 single point with electric field gradients (11 atoms, 784 k-points): 1.8 min on 4 vCPUs (Intel Xeon).", "r²SCAN+rVV10 single point with electric field gradients on a coarser k-mesh as a check (11 atoms, 324 k-points): 32 s on 4 vCPUs (Intel Xeon).", "r²SCAN+rVV10 single point (11 atoms, 324 k-points): 15 s on 16 vCPUs (AMD EPYC).", "Together these used 13 vCPU-minutes."]}}